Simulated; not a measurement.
{"formula": "W3Mo", "space_group": "Immm", "property": "surface energy and work function", "of": {"face": "(0 1 1)", "termination": "half a plane of Mo, with W at 1.00 Å beneath it as cut"}, "method": {"name": "r²SCAN on a slab", "program": "dft", "known_error": "In our r²SCAN tests, work functions were 0.2 eV too low on average and up to 0.7 (37 faces of 16 crystals), and five elements' mean surface energies within 21% of measurement; compounds' are untested."}, "notes": ["The surface stress is rough: in our test on one face of a metal, it went from 0.8 to 1.9 N/m with the mesh and the thickness.", "The cut leaves half of one plane on each side, and a face that ends in a whole plane can have very different values.", "The cut breaks 37.9 W–Mo (2.74 to 3.17 Å), 25.3 W–W (2.74 to 3.16 Å) and 6.3 Mo–Mo (3.16 Å) bonds per nm², for the two new faces together.", "The slab is bare and stoichiometric. A learned potential (PET-OMat) chose its cut and starting positions, from which r²SCAN relaxed it. A reconstruction may have been missed, and no other thickness was tried.", "The values leave out spin–orbit coupling."], "structure": {"cell": {"a": 3.164, "b": 4.476, "c": 8.95}, "sites": [["W", "2a", 0, 0, 0], ["W", "4j", 0.5, 0, 0.2501], ["Mo", "2c", 0.5, 0.5, 0]], "relaxed_in": "r²SCAN", "starting_structure": "a calculated one from the Alexandria database", "slab": {"atoms": 32, "thickness_A": 16.0, "surface_cell": {"a": 5.25, "b": 6.33, "gamma": 107.5}}}, "values": {"surface_energy_J_per_m2": 3.83, "work_function_eV": 3.65, "tensile_surface_stress_averaged_over_directions_N_per_m": 3.9, "outer_atoms_move_out_from_slab_middle_A": {"Mo": -0.22}}, "ground_state": {"method": "r²SCAN", "program": "dft", "energy_above_hull_meV_per_atom": 2, "magnetic_order": "none"}, "notes_on_the_results": {"notes": ["Another cut of this face gives 3.83 J/m², as the mean of its two sides."]}, "run_times": {"this_property": ["The learned potential PET-OMat, first guess at the structure, which DFT may not use (4 atoms): 10 s on 4 vCPUs (Intel Xeon).", "The learned potential PET-OMat, screening and relaxations of candidate slabs, 4 runs (at most 112 atoms): from 25 s (1 face) to 84 s (13 faces) on 16 vCPUs (AMD EPYC), summing to 2.7 min.", "r²SCAN relaxation in a fixed cell, 6 runs (cell with vacuum): from 16 s (12 atoms, 108 k-points, 4 steps) to 70 s (16 atoms, 84 k-points, 5 steps) on 16 vCPUs, summing to 4.1 min.", "r²SCAN single point, 8 runs: from 10 s (12 atoms, 234 k-points, cell with vacuum) to 1.7 min (40 atoms, 77 k-points, cell with vacuum) on 16 vCPUs, summing to 7.4 min.", "r²SCAN single point, 3 runs (4 atoms): from 32 s (3,718 k-points) to 87 s (3,510 k-points) on 4 vCPUs (Intel Xeon), summing to 2.8 min.", "Together these used 4.0 vCPU-hours.", "These runs were for 6 cuts of its faces together."]}}